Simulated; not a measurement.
{"formula": "K3CeP2S8", "space_group": "P2_1/c", "property": "magnetic ground state among collinear orders", "method": {"name": "r²SCAN+rVV10", "program": "dft", "known_error": "On compounds of Ce, Yb and the actinides in our tests, it told rightly whether a magnet has a net moment or is an antiferromagnet in 29 of 41, and gave moments to 30 of 43 that have no magnetic order. Its competing phases and elements may have used any of our builds. Put on one zero, their energies agreed within 0.13 meV per atom in nine of ten, but about one magnetic run in fifty ended in another state."}, "notes": ["The moments are spins alone, and a site's is that within a sphere whose radius is about 0.4 of its atom's shortest bond.", "r²SCAN leaves the 4f electron of trivalent Ce at the Fermi level, which can make an insulator a metal. A partly filled 4f shell has several states in r²SCAN, and a calculation can end in one that is up to 0.1 eV per atom above the lowest.", "The moment on Ce is the spin alone, without the orbital moment, which opposes the spin and is usually larger."], "caution": "Some of these results are doubtful; see the notes after them.", "values": {"magnetic_order": "ferromagnetic", "kind_of_order_is_decided_in_this_method": false, "net_moment_μB_per_formula_unit": 1.0, "magnetisation_T": 0.032, "site_moments_μB": {"Ce": 0.98}, "list_of_orders": [{"order": "spins opposed in half of the Ce–Ce pairs at 4.14 Å, half at 5.05 Å and half at 9.28 Å", "energy_meV_per_magnetic_atom": -2.3}, {"order": "spins opposed in none of the Ce–Ce pairs at 4.14 Å, none at 5.05 Å and all at 9.28 Å", "energy_meV_per_magnetic_atom": -0.9}, {"order": "spins opposed in none of the Ce–Ce pairs at 4.14 Å, all at 5.05 Å and none at 9.28 Å", "energy_meV_per_magnetic_atom": -0.1}, {"order": "spins opposed in all of the Ce–Ce pairs at 4.14 Å, all at 5.05 Å and all at 9.28 Å", "energy_meV_per_magnetic_atom": 0.0}, {"order": "parallel spins", "energy_meV_per_magnetic_atom": 0}]}, "structure": {"cell": {"a": 9.058, "b": 16.939, "c": 9.397, "beta": 91.15}, "sites": [["K", "4e", 0.1151, 0.2102, 0.3684], ["K", "4e", 0.2293, 0.026, 0.9827], ["K", "4e", 0.3834, 0.7034, 0.6277], ["Ce", "4e", 0.2763, 0.5137, 0.0323], ["P", "4e", 0.0242, 0.6002, 0.775], ["P", "4e", 0.4906, 0.1051, 0.2508], ["S", "4e", 0.04, 0.02, 0.3146], ["S", "4e", 0.0648, 0.6282, 0.5719], ["S", "4e", 0.165, 0.6589, 0.9105], ["S", "4e", 0.1886, 0.1301, 0.6787], ["S", "4e", 0.2901, 0.622, 0.2805], ["S", "4e", 0.3665, 0.1749, 0.1253], ["S", "4e", 0.454, 0.5154, 0.7448], ["S", "4e", 0.4573, 0.1284, 0.463]], "relaxed_in": "r²SCAN+rVV10", "starting_structure": "a measured one from the Crystallography Open Database"}, "ground_state": {"method": "r²SCAN+rVV10", "program": "dft", "energy_above_hull_meV_per_atom": 0}, "notes_on_the_results": {"notes": ["By their coarse meshes of k-points, the list's energies can be several meV off.", "In a separate calculation of its elastic constants at 0 K, a strain lowered the structure's energy, so it came out mechanically unstable. These values are for it undistorted.", "The magnetic order is undecided, since the lowest states are too close to rank with confidence. One of them has a net moment of 0.5 μB per formula unit, and the values are for another.", "This is the lowest state found from 14 collinear starts. The list's distances and energies, per Ce, are from rougher runs with fewer k-points, on the structure relaxed from parallel spins. With the two compared states relaxed and with the full k-points, the best other state lies 0.7 meV per Ce higher. The list leaves out further states, from 0.0 up.", "Beside the open 4f shell of trivalent Ce, the gap in r²SCAN+rVV10 usually opens at the 4f levels, and one of this size was typically a third of HSE06's in our tests."]}}